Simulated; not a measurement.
{"formula": "Cs3La2CeSe6", "space_group": "C2/m", "property": "relaxed structure and formation energy", "method": {"name": "r²SCAN+rVV10", "program": "dft", "known_error": "On compounds with a large volume per atom in our tests, it missed measured formation enthalpies by 0.06 eV per atom and volumes by 1.7% on average. Its competing phases and elements may have used any of our builds. Put on one zero, their energies agreed within 0.13 meV per atom in nine of ten, but about one magnetic run in fifty ended in another state."}, "notes": ["A learned potential took the relaxation's first steps, and DFT finished it. No distortion of lower symmetry was looked for, except any that an order of spins or orbitals brings, so the crystal may be unstable against one.", "The hull is built from a list of measured and predicted phases of these elements, in the same method. Most of those were relaxed by a learned potential and then loosely by DFT, which in a few left the potential's cell as it was.", "A label such as Cs1 counts that element's sites, in the structure's order.", "The formation energy is relative to bcc Cs, double hcp La, fcc Ce and trigonal Se.", "Our list of phases has no other structure of this formula, so none was compared.", "r²SCAN leaves the 4f electron of trivalent Ce at the Fermi level, which can make an insulator a metal. A partly filled 4f shell has several states in r²SCAN, and a calculation can end in one that is up to 0.1 eV per atom above the lowest.", "r²SCAN+rVV10 can choose the wrong magnetic order, or give one to a crystal that really has none.", "The moment on Ce is the spin alone, without the orbital moment, which opposes the spin and is usually larger."], "caution": "Some of these results are doubtful; see the notes after them.", "values": {"formation_energy_eV_per_atom": -2.071, "energy_above_hull_meV_per_atom": 0, "cohesive_energy_eV_per_atom": 4.68, "band_gap_eV": 0.93, "gap_is_direct": true, "least_direct_gap_eV": 0.93, "density_g_per_cm3": 5.03, "volume_Å3_per_atom": 35.47, "magnetic_order": "ferromagnetic", "kind_of_order_is_decided_in_this_method": false, "net_moment_μB_per_formula_unit": 1.0, "dimensions_of_bonding": 3, "is_polar": false, "nearest_neighbours_Å": {"Ce–Se": 3.0, "La–Se": 3.03, "Cs–Se": 3.61}, "neighbours": {"Cs1": "6 Se (4 at 3.61 and 2 at 3.63 Å) [CsSe₆ octahedron, angles 75 to 105°]", "Cs2": "6 Se (2 at 3.61, 2 at 3.62 and 2 at 3.63 Å) [CsSe₆ octahedron, angles 75 to 105°]", "La": "6 Se at 3.03 Å [LaSe₆ octahedron, angles 85 to 95°]", "Ce": "6 Se (4 at 3.00 and 2 at 3.01 Å) [CeSe₆ octahedron, angles 86 to 94°]", "Se1": "1 Ce at 3.01 Å, 2 La at 3.03 Å and 3 Cs (2 at 3.62 and 1 at 3.63 Å)", "Se2": "1 Ce at 3.00 Å, 2 La at 3.03 Å and 3 Cs (2 at 3.61 and 1 at 3.63 Å)"}, "lowest_mixture_of_other_formulas": [{"formula": "CsLaSe2", "space_group": "R-3m", "share_of_atoms": 0.667, "formation_energy_eV_per_atom": -2.095, "structure_is_by_analogy": true}, {"formula": "CsCeSe2", "space_group": "R-3m", "share_of_atoms": 0.333, "formation_energy_eV_per_atom": -2.023, "structure_is_by_analogy": true}], "energy_above_that_mixture_meV_per_atom": 0}, "structure": {"cell": {"a": 7.688, "b": 13.317, "c": 8.702, "beta": 107.13}, "sites": [["Cs", "2a", 0, 0, 0], ["Cs", "4g", 0, 0.3328, 0], ["La", "4h", 0, 0.1666, 0.5], ["Ce", "2d", 0, 0.5, 0.5], ["Se", "4i", 0.2336, 0, 0.6928], ["Se", "8j", 0.2295, 0.3346, 0.6926]], "relaxed_in": "r²SCAN+rVV10", "before_relaxation": {"source": "a calculated one from the Alexandria database", "space_group": "C2/m", "cell": {"a": 7.774, "b": 13.464, "c": 8.764, "beta": 107.2}, "sites": [["Cs", "2a", 0, 0, 0], ["Cs", "4g", 0, 0.3328, 0], ["La", "4h", 0, 0.1666, 0.5], ["Ce", "2d", 0, 0.5, 0.5], ["Se", "4i", 0.2329, 0, 0.69], ["Se", "8j", 0.2285, 0.3348, 0.6898]]}}, "notes_on_the_results": {"notes": ["Through its 6 Se, La shares edges with 3 La and 3 Ce. Through its 6 Se, Ce shares edges with 6 La. That count leaves out Cs.", "The magnetic order is undecided, since the lowest states are too close to rank with confidence. The spins lie 7.7 Å or more apart and hardly couple, so they would be paramagnetic at all but the lowest temperatures.", "The band gap is direct, at the zone-boundary point k = (0, 1, 0). Both edges of the gap belong to the majority spin. The valence bands are as high at Γ, to within 0.01 eV. Here k is in the reciprocal axes of the conventional cell.", "Beside the open 4f shell of trivalent Ce, the gap in r²SCAN+rVV10 usually opens at the 4f levels, and one of this size was typically a third of HSE06's in our tests."]}, "run_times": {"relaxation_and_ground_state": ["The learned potential PET-MAD, first guess at the structure, which DFT may not use (12 atoms): 11 s on 4 vCPUs (AMD EPYC).", "r²SCAN+rVV10 single point, 3 runs (12 atoms, spin-polarised): from 67 s (32 k-points, light settings) to 1.7 min (3×3×3 k-mesh) on 4 vCPUs (Intel Xeon), summing to 4.3 min.", "r²SCAN+rVV10 single point, 7 runs (spin-polarised): from 24 s (12 atoms, 36 k-points, light settings) to 54 s (24 atoms, 15 k-points, light settings) on 16 vCPUs, summing to 4.3 min.", "r²SCAN+rVV10 relaxation, 3 runs (spin-polarised): from 82 s (12 atoms, 100 k-points, 2 steps) to 3.6 min (12 atoms, 48 k-points, 6 steps) on 16 vCPUs (Intel Xeon), summing to 7.3 min.", "r²SCAN+rVV10 single point (12 atoms, 30 k-points, light settings): 14 s on 4 vCPUs (Intel Xeon).", "r²SCAN+rVV10 single point, 2 runs (24 atoms, 18 k-points, spin-polarised, light settings): 28 to 48 s each on 16 vCPUs (Intel Xeon).", "r²SCAN+rVV10 single point with band energies, 3 runs (12 atoms, 100 k-points, spin-polarised): from 95 s (bands at 33 k-points) to 2.3 min (bands at 119 k-points) on 16 vCPUs (Intel Xeon), summing to 5.5 min.", "Together these used 5.2 vCPU-hours."]}}